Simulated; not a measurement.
{"formula": "InGa2Al2", "space_group": "P4/mbm", "property": "plasma frequency and Fermi velocity", "method": {"name": "r²SCAN", "program": "The DFT code and BoltzTraP2 26.3.1", "known_error": "In our tests on 28 metals, its plasma frequencies missed the measured ones by 13% in the median and were mostly too high, most of all in the magnets Fe and FeSn, at 1.7 and 2.6 times the measured."}, "notes": ["BoltzTraP2 interpolated the bands from 13005 irreducible k-points. The sums over the Fermi surface are at 300 K, without spin–orbit coupling. The plasma frequency is Drude's, unscreened. All electrons are taken to have one mean free path λ, which isn't calculated. Correlations that make electrons heavier are left out."], "structure": {"cell": {"a": 8.075, "c": 2.908}, "sites": [["In", "2a", 0, 0, 0], ["Ga", "4h", 0.1638, 0.6638, 0.5], ["Al", "4g", 0.3692, 0.8692, 0]], "relaxed_in": "r²SCAN", "starting_structure": "a calculated one from the Alexandria database"}, "values": {"plasma_frequency_eV": 8.95, "rms_fermi_velocity_1e5_m_per_s": 12.3, "resistivity_times_mean_free_path_1e-16_ohm_m2": 8.03, "lowest_plasma_frequency_eV": 7.84, "highest_plasma_frequency_eV": 10.83, "resistivity_times_mean_free_path_along_best_axis_1e-16_ohm_m2": 5.91, "resistivity_times_mean_free_path_along_worst_axis_1e-16_ohm_m2": 9.78}, "ground_state": {"method": "r²SCAN", "program": "dft", "energy_above_hull_meV_per_atom": 110, "magnetic_order": "none"}, "notes_on_the_results": {"notes": ["The plasma frequency is 7.84 eV in the ab plane and 10.83 along c, with a root mean square of 8.95. On their own k-mesh, these sums have 0.38 states per eV and atom at the Fermi level.", "The resistivity times λ is 9.78 × 10⁻¹⁶ Ω m² in the ab plane and 5.91 along c, with a harmonic mean of 8.03."]}, "run_times": {"this_property": ["r²SCAN single point with band energies (10 atoms, 224 k-points, bands at 54 k-points): 25 s on 4 vCPUs (Intel Xeon).", "r²SCAN single point with band energies, 20 runs (10 atoms, 224 k-points): from 6 s (bands at 128 k-points) to 71 s (bands at 1,858 k-points) on 16 vCPUs, summing to 10 min.", "BoltzTraP2, band interpolation and Boltzmann transport, 5 runs (10 atoms): from 19 s (10 bands, 54 irreducible k-points) to 61 s (12 bands, 1,827 irreducible k-points) on 4 vCPUs (Intel Xeon), summing to 2.8 min.", "BoltzTraP2, band interpolation and Boltzmann transport, 2 runs (10 atoms, 12 bands): 1.8 min (4,896 irreducible k-points) and 16 min (13,005 irreducible k-points) on 32 vCPUs.", "Together these used 13 vCPU-hours."]}}